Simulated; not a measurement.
{"material": "amorphous Nb₀.₉Si₀.₁O₂.₄₅ on monolayer MoSe₂", "family": "amorphous insulators on monolayer channels", "design": {"channel": "MoSe2", "host": "Nb", "guest": "Si", "share": 0.1, "nitrogen": 0}, "what": "one cell of amorphous Nb₀.₉Si₀.₁O₂.₄₅", "formula": "Nb26O71Si3", "method": "Quenched from the melt with the learned potential PET-MAD, which also gave the vibrations, and relaxed with its cell in r²SCAN (our DFT code). The gap with vibrations is from one snapshot, so its difference from the gap at rest is noisy. A gap is at Γ. It passes over one filled level for every 20 anions, and up to as many empty ones that are spread over fewer than ten atoms. Our DFT code is version 0.2.0, and VASP is version 6.6.1, in our patched build r10. PET-MAD gives forces in two ways, as the gradient of its energy and by a quicker direct prediction, which needn't agree with it. This cell was quenched with the gradient, and the glasses in the method's own check against measurements with the direct forces. The optical permittivity is from r²SCAN in VASP.", "check_against_measurements": {"summary": "This method failed its check, against 20 barriers for holes by photoemission on MoS₂ and WS₂ of one or more layers. A change of insulator was 1.31 eV off (root mean square), where 0.5 was allowed and predicting no change gives 1.28. The values were 1.0 eV off, and the worst, one each of TiO₂ and ZnO, 2.5 eV. Three changes of channel on silica were 0.95 eV off, against 0.57. Six conduction edges by internal photoemission were from 0.4 eV too low to 1.4 eV too high. These figures are from before hydrogen was tethered to the anions in the melt. The channel's gap, which the barrier for electrons subtracts, is unchecked, as are the density, the permittivity and the bonds.", "properties": {}}, "caveats": ["By our own rule, a cell is partly crystallised if its cations' strongest Bragg peak is over half a perfect crystal's. Glassy ones have 0.15 to 0.4 of it, and some lie between.", "The hybrid's gaps of these glasses can miss those of real films by about 2 eV either way. Silica's is 9.9 eV against a measured 8.9 (Afanas'ev and Stesmans, 2000)."], "quench_ps": 13.8, "partly_crystallised": false, "density_g_cm3": 3.674, "optical_permittivity_zz": 3.94, "gap_ev": {"r2scan": 3.371, "hse06": 4.375, "dielectric_dependent_pbe0": 5.17, "dielectric_dependent_pbe0_with_vibrations": 5.094}, "cations": {"Nb": {"anions_around": 5.385, "median_bond_angstrom": 1.945}, "Si": {"anions_around": 4.0, "median_bond_angstrom": 1.613}}, "largest_force_left_ev_angstrom": 0.031, "structure_from_learned_potential": {"lattice_angstrom": [[11.969, 0.0, 0.0], [0.0, 11.969, 0.0], [0.0, 0.0, 11.969]], "sites_fractional": [["O", 0.7461, 0.9067, 0.2502], ["Nb", 0.1694, 0.8025, 0.8646], ["Nb", 0.5505, 0.6837, 0.8343], ["Nb", 0.8028, 0.3613, 0.0832], ["O", 0.8934, 0.5024, 0.0811], ["O", 0.4137, 0.5291, 0.2188], ["O", 0.7912, 0.7969, 0.4972], ["Nb", 0.8762, 0.9697, 0.307], ["Nb", 0.9339, 0.0017, 0.8135], ["O", 0.3674, 0.2343, 0.9149], ["O", 0.4363, 0.1863, 0.4451], ["O", 0.126, 0.6855, 0.9668], ["Nb", 0.3667, 0.9464, 0.6853], ["Nb", 0.4058, 0.2317, 0.0794], ["O", 0.8867, 0.2539, 0.5473], ["O", 0.7366, 0.1963, 0.707], ["O", 0.2074, 0.2286, 0.4718], ["O", 0.4547, 0.1138, 0.6664], ["Nb", 0.979, 0.5989, 0.7337], ["O", 0.2553, 0.4034, 0.3536], ["Nb", 0.5358, 0.5069, 0.0914], ["Nb", 0.7691, 0.8288, 0.6564], ["O", 0.8627, 0.0352, 0.4444], ["O", 0.6735, 0.1643, 0.4791], ["O", 0.9885, 0.8615, 0.3014], ["O", 0.9603, 0.2954, 0.0733], ["O", 0.8453, 0.4422, 0.6933], ["O", 0.2856, 0.8259, 0.7637], ["O", 0.0811, 0.9259, 0.8442], ["Nb", 0.7333, 0.1697, 0.8712], ["O", 0.4449, 0.927, 0.3493], ["O", 0.9079, 0.0845, 0.2086], ["Si", 0.6575, 0.647, 0.3128], ["O", 0.6559, 0.7562, 0.7278], ["O", 0.7819, 0.1895, 0.0318], ["O", 0.1963, 0.6134, 0.3216], ["O", 0.4876, 0.891, 0.6323], ["Nb", 0.5812, 0.9145, 0.2558], ["O", 0.0873, 0.7066, 0.7516], ["O", 0.4404, 0.6425, 0.7554], ["O", 0.4124, 0.0734, 0.06], ["O", 0.6629, 0.4307, 0.0457], ["Nb", 0.9328, 0.3983, 0.5618], ["O", 0.3809, 0.6848, 0.41], ["O", 0.0336, 0.6686, 0.1653], ["O", 0.606, 0.0684, 0.2913], ["Nb", 0.0908, 0.7265, 0.2966], ["O", 0.6048, 0.3582, 0.3878], ["O", 0.096, 0.141, 0.0753], ["Nb", 0.8603, 0.6584, 0.4609], ["O", 0.8799, 0.8495, 0.7616], ["O", 0.7795, 0.3368, 0.2215], ["O", 0.4956, 0.2396, 0.2131], ["O", 0.7265, 0.9746, 0.6223], ["O", 0.7938, 0.664, 0.3185], ["O", 0.0609, 0.3912, 0.4653], ["O", 0.3374, 0.288, 0.6841], ["O", 0.1211, 0.4457, 0.0686], ["O", 0.5174, 0.6115, 0.9834], ["Nb", 0.5608, 0.2072, 0.3592], ["O", 0.5456, 0.3435, 0.7736], ["O", 0.2799, 0.8609, 0.9846], ["O", 0.9281, 0.0592, 0.6746], ["O", 0.8531, 0.4966, 0.4723], ["O", 0.626, 0.578, 0.2044], ["Nb", 0.1081, 0.2886, 0.1303], ["Nb", 0.0296, 0.5672, 0.0358], ["Nb", 0.9377, 0.1114, 0.0478], ["O", 0.6353, 0.5794, 0.4293], ["O", 0.9315, 0.9702, 0.0012], ["Nb", 0.786, 0.12, 0.5739], ["O", 0.0891, 0.2807, 0.2836], ["O", 0.5104, 0.8244, 0.9059], ["Nb", 0.3266, 0.1861, 0.5716], ["O", 0.5225, 0.8974, 0.118], ["Nb", 0.457, 0.2191, 0.7911], ["O", 0.9645, 0.561, 0.8842], ["O", 0.0089, 0.6809, 0.4298], ["Nb", 0.6914, 0.4196, 0.7494], ["O", 0.0469, 0.4875, 0.6548], ["O", 0.6623, 0.5521, 0.8145], ["Nb", 0.3355, 0.8319, 0.4055], ["O", 0.3952, 0.0074, 0.8421], ["O", 0.2879, 0.8713, 0.541], ["O", 0.7723, 0.0201, 0.8498], ["O", 0.2684, 0.2672, 0.1346], ["O", 0.2564, 0.0614, 0.6239], ["O", 0.4495, 0.3839, 0.0468], ["Si", 0.1539, 0.3257, 0.3966], ["O", 0.633, 0.4374, 0.5948], ["O", 0.757, 0.3365, 0.8718], ["O", 0.8679, 0.6647, 0.6359], ["Nb", 0.3433, 0.5354, 0.3508], ["Si", 0.5806, 0.4618, 0.4737], ["Nb", 0.4167, 0.9315, 0.9776], ["O", 0.4446, 0.4781, 0.4622], ["O", 0.9385, 0.1496, 0.8837], ["O", 0.5807, 0.1565, 0.8869], ["O", 0.2116, 0.833, 0.306], ["O", 0.593, 0.7645, 0.3145]]}, "structure_after_r2scan": {"lattice_angstrom": [[12.171, -0.133, -0.154], [-0.133, 11.661, 0.057], [-0.154, 0.057, 11.583]], "sites_fractional": [["O", 0.7402, 0.9141, 0.2439], ["Nb", 0.186, 0.8068, 0.8741], ["Nb", 0.5555, 0.6869, 0.8317], ["Nb", 0.7897, 0.3447, 0.0725], ["O", 0.8835, 0.4819, 0.0658], ["O", 0.3907, 0.5075, 0.2015], ["O", 0.8106, 0.8103, 0.4824], ["Nb", 0.8655, 0.9529, 0.327], ["Nb", 0.9446, 0.9963, 0.8305], ["O", 0.3565, 0.2339, 0.9031], ["O", 0.4685, 0.2163, 0.4205], ["O", 0.1319, 0.6775, 0.9652], ["Nb", 0.3785, 0.9233, 0.6572], ["Nb", 0.3949, 0.2477, 0.0701], ["O", 0.9001, 0.247, 0.5755], ["O", 0.7307, 0.1901, 0.7215], ["O", 0.223, 0.2154, 0.4626], ["O", 0.4591, 0.0856, 0.6419], ["Nb", 0.9662, 0.652, 0.742], ["O", 0.2591, 0.4258, 0.3999], ["Nb", 0.5293, 0.5117, 0.0961], ["Nb", 0.7739, 0.83, 0.6482], ["O", 0.8625, 0.037, 0.4607], ["O", 0.6938, 0.1896, 0.4693], ["O", 0.975, 0.8477, 0.3125], ["O", 0.9436, 0.285, 0.1077], ["O", 0.8218, 0.4154, 0.7042], ["O", 0.2928, 0.8222, 0.7664], ["O", 0.0935, 0.9292, 0.8566], ["Nb", 0.7117, 0.1393, 0.8785], ["O", 0.4368, 0.9431, 0.3238], ["O", 0.9194, 0.0709, 0.2329], ["Si", 0.6495, 0.669, 0.3255], ["O", 0.667, 0.7483, 0.722], ["O", 0.7832, 0.1571, 0.0385], ["O", 0.1912, 0.6153, 0.3054], ["O", 0.4997, 0.8602, 0.6336], ["Nb", 0.5757, 0.9318, 0.25], ["O", 0.0947, 0.7302, 0.7413], ["O", 0.4478, 0.6336, 0.7528], ["O", 0.4068, 0.0864, 0.0624], ["O", 0.6665, 0.4456, 0.0792], ["Nb", 0.9366, 0.4013, 0.5858], ["O", 0.3766, 0.7139, 0.3472], ["O", 0.0108, 0.6684, 0.1627], ["O", 0.6122, 0.0848, 0.2836], ["Nb", 0.0822, 0.7223, 0.2995], ["O", 0.617, 0.3933, 0.3886], ["O", 0.0928, 0.142, 0.0942], ["Nb", 0.854, 0.6499, 0.4514], ["O", 0.8927, 0.8246, 0.7576], ["O", 0.7359, 0.2877, 0.2202], ["O", 0.5056, 0.2706, 0.1949], ["O", 0.7195, 0.9743, 0.6218], ["O", 0.7834, 0.6685, 0.3048], ["O", 0.0737, 0.377, 0.5103], ["O", 0.3562, 0.2628, 0.6566], ["O", 0.1002, 0.444, 0.0571], ["O", 0.5258, 0.6298, 0.9934], ["Nb", 0.6149, 0.2468, 0.3157], ["O", 0.5535, 0.3003, 0.7864], ["O", 0.2991, 0.8672, 0.991], ["O", 0.9227, 0.0459, 0.6859], ["O", 0.8599, 0.4829, 0.4724], ["O", 0.585, 0.5928, 0.2336], ["Nb", 0.1018, 0.2953, 0.1399], ["Nb", 0.0144, 0.5738, 0.032], ["Nb", 0.9363, 0.0978, 0.0701], ["O", 0.6581, 0.6061, 0.4559], ["O", 0.9316, 0.9537, 0.0161], ["Nb", 0.7877, 0.1265, 0.5758], ["O", 0.0972, 0.3096, 0.2986], ["O", 0.51, 0.8377, 0.8847], ["Nb", 0.3666, 0.1689, 0.519], ["O", 0.5344, 0.9096, 0.0996], ["Nb", 0.4387, 0.1914, 0.7787], ["O", 0.9312, 0.6133, 0.8924], ["O", 0.0054, 0.6605, 0.431], ["Nb", 0.6785, 0.4066, 0.7588], ["O", 0.0148, 0.5117, 0.6865], ["O", 0.6543, 0.5401, 0.8301], ["Nb", 0.3241, 0.8549, 0.3971], ["O", 0.3787, 0.0213, 0.8212], ["O", 0.3014, 0.8072, 0.5454], ["O", 0.7779, 0.002, 0.8579], ["O", 0.2625, 0.2863, 0.1312], ["O", 0.3215, 0.0077, 0.5056], ["O", 0.4538, 0.3939, 0.0144], ["Si", 0.1632, 0.3319, 0.4231], ["O", 0.6119, 0.4445, 0.6111], ["O", 0.7433, 0.319, 0.9109], ["O", 0.848, 0.6581, 0.6223], ["Nb", 0.3444, 0.5509, 0.3405], ["Si", 0.5838, 0.4873, 0.4821], ["Nb", 0.4291, 0.9488, 0.965], ["O", 0.4577, 0.521, 0.4544], ["O", 0.9602, 0.1395, 0.8989], ["O", 0.5657, 0.1009, 0.8948], ["O", 0.1902, 0.8449, 0.3116], ["O", 0.5957, 0.7912, 0.3391]]}, "run_times": ["r²SCAN and HSE06 on the channel in our DFT code, 2 runs (3 to 12 atoms): 10 to 58 s each on 16 vCPUs (AMD EPYC).", "melt and quench of the film with PET-MAD, 16 runs (126 atoms): 2,004 to 3,536 s each on 4 vCPUs (AMD EPYC).", "relaxation of the sheet on the film with PET-MAD and D3, 16 runs (162 atoms): 391 to 1,200 s each on 4 vCPUs (AMD EPYC).", "r²SCAN+rVV10 relaxation of the stack in our DFT code, 16 runs (162 atoms): 89 to 270 s each on 16 vCPUs (AMD EPYC, Intel Xeon).", "melt, quench and vibrations of the glass with PET-MAD, on its energy's gradient, 6 runs (100 atoms): 3,051 to 4,441 s each on 4 vCPUs (AMD EPYC).", "r²SCAN relaxation of the glass in our DFT code, 6 runs (100 atoms): 142 to 610 s each on 16 vCPUs (AMD EPYC, Intel Xeon).", "levels of the glass in our DFT code, once with HSE06 and twice with dielectric-dependent PBE0, 6 runs (100 atoms): 265 to 625 s each on 16 vCPUs (AMD EPYC, Intel Xeon)."]}